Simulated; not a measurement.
{"formula": "NaSmP2S6", "space_group": "P2_1/c", "property": "relaxed structure and ground state", "method": {"name": "RPBE", "program": "our DFT code", "in_general": "The crystal is relaxed with density functional theory in our DFT code, a plane-wave PAW code, using RPBE, a GGA functional, with spin. DFT starts from a learned potential's guess (PET-MAD or PET-OMat) where that lies near the starting structure, and from the starting structure too where the guess goes far. A few collinear magnetic orders are tried wherever a moment survives, and the relaxation keeps the starting symmetry unless such an order lowers it. All this is at 0 K, for perfectly ordered crystals, without zero-point energy, spin–orbit coupling, a Hubbard U or long-range dispersion forces.", "caveats": ["Sm's empty 4f level may really lie below the conduction band, and narrow the gap.", "Holding 4f in the core can leave false steps in formation energy against La and Lu, which keep it in the valence. We haven't measured them in RPBE. A frozen 4f shell overstates the lanthanides' contraction. In our r²SCAN tests against measured cells, insulators' volumes were typically 2% too large with Pr or Nd and 1 to 2% too small with Dy to Tm, against 0.5% too large with Y, La or Lu.", "Our PAW files hold the 4f electrons of Sm in the core, as those of a trivalent ion, so its 4f moments and levels are left out unless a method treats that shell by name."]}, "notes": ["Sm is calculated as trivalent, with its 4f electrons held in the core, so their moment and levels are left out. Its PAW file is pslibrary's, regenerated by Quantum ESPRESSO 7.5's atomic code with an added f projector that was set by agreement with VASP.", "Holding 4f in the core can leave false steps in formation energy against La and Lu, which keep it in the valence. We haven't measured them in RPBE. A frozen 4f shell overstates the lanthanides' contraction. In our r²SCAN tests against measured cells, insulators' volumes were typically 2% too large with Pr or Nd and 1 to 2% too small with Dy to Tm, against 0.5% too large with Y, La or Lu. Sm's empty 4f level may really lie below the conduction band, and narrow the gap."], "structure": {"cell": {"a": 12.416, "b": 7.51, "c": 11.353, "beta": 110.61}, "sites": [["Na", "4e", 0.1464, 0.1106, 0.3721], ["Sm", "4e", 0.3626, 0.6147, 0.5971], ["P", "4e", 0.2008, 0.6133, 0.2412], ["P", "4e", 0.328, 0.1037, 0.7455], ["S", "4e", 0.0882, 0.5066, 0.3112], ["S", "4e", 0.1454, 0.7058, 0.0609], ["S", "4e", 0.2334, 0.1982, 0.1332], ["S", "4e", 0.3092, 0.697, 0.8528], ["S", "4e", 0.407, 0.1812, 0.93], ["S", "4e", 0.4492, 0.5162, 0.1839]], "relaxed_in": "RPBE", "starting_structure": "a measured one from the Crystallography Open Database", "before_relaxation": {"space_group": "P2_1/c", "cell": {"a": 11.579, "b": 7.299, "c": 11.072, "beta": 111.3}, "sites": [["Na", "4e", 0.1397, 0.109, 0.3791], ["Sm", "4e", 0.3461, 0.6099, 0.5906], ["P", "4e", 0.1927, 0.6145, 0.2493], ["P", "4e", 0.3232, 0.1036, 0.7495], ["S", "4e", 0.0879, 0.5068, 0.3385], ["S", "4e", 0.1191, 0.7004, 0.0651], ["S", "4e", 0.216, 0.2029, 0.1333], ["S", "4e", 0.307, 0.6853, 0.8547], ["S", "4e", 0.407, 0.1877, 0.9356], ["S", "4e", 0.4491, 0.5197, 0.1857]]}}, "values": {"volume_Å3_per_atom": 24.77, "density_g_per_cm3": 2.87, "formation_energy_eV_per_atom": -0.871, "band_gap_eV": 2.7, "least_direct_gap_eV": 2.72, "magnetic_order_without_4f_moments": "none"}, "measured": ["Measured at an unlisted temperature: a = 11.579 Å, b = 7.299 Å, c = 11.072 Å and β = 111.30° (Goh et al., Journal of Solid State Chemistry 160, 195, 2001; COD 1526110). The relaxed volume is 13.7% larger. In the measured cell, the relaxed fractional coordinates put the farthest atom 0.33 Å from its measured place."], "notes_on_the_results": {"notes": ["Relaxed NaSmP₂S₆: space group P2_1/c, 40 atoms in the primitive cell, 24.77 Å³ per atom, 2.87 g/cm³", "Neighbours: Na has 7 S at 3.03 to 3.44 Å [1 more S at 4.02 Å]. Sm has 8 S at 2.91 to 3.26 Å [1 more S at 3.88 Å]. P1 and P2 have 3 S at 2.00 to 2.07 Å and 1 P at 2.26 Å. S1 has 1 P at 2.00 Å and 2 Na at 3.03 and 3.08 Å. S2 has 1 P at 2.04 Å, 1 Sm at 2.91 Å and 1 Na at 3.20 Å. S3 has 1 P at 2.04 Å, 1 Sm at 2.95 Å and 2 Na at 3.12 and 3.32 Å. S4 and S5 have 1 P at 2.06 Å, 2 Sm at 2.97 to 3.26 Å and 1 Na at 3.13 to 3.44 Å. S6 has 1 P at 2.07 Å and 2 Sm at 2.92 and 3.01 Å. The shortest Sm–P distance is 3.62 Å and Na–P 3.75 Å.", "Formation energy: −0.871 eV per atom, from bcc Na (space group Im-3m), rhombohedral Sm (space group R-3m), black P (space group Cmce; measured enthalpies usually start from red P or else from white P, which lies higher) and orthorhombic S₈ (space group Fddd).", "Magnetism: no moments survive from a start with parallel spins. Sm's 4f moment is left out, since its 4f electrons are held in the core.", "Band gap (RPBE): 2.70 eV, indirect, from the zone-boundary point k = (0.5, 0, 0) to a point near k = (0.5, 0.26, 0). At their nearest, the two edges' k-points lie 0.22 Å⁻¹ apart. The least direct gap is 2.72 eV, at a point near k = (0.5, 0.09, 0). Here k is in the reciprocal axes of the conventional cell."]}, "run_times": {"this_calculation": ["The learned potential PET-OMat, first guess at the structure, which DFT may not use (40 atoms): 16 s on 4 vCPUs (AMD EPYC).", "Our DFT code, RPBE single point, 2 runs (40 atoms): 24 s (12 k-points, spin-polarised) and 24 s (50 k-points) on 16 vCPUs (Intel Xeon).", "Our DFT code, RPBE relaxation (40 atoms, 12 k-points, 22 steps): 3.5 min on 16 vCPUs (Intel Xeon).", "Our DFT code, RPBE single point with band energies, 3 runs (40 atoms, 12 k-points): from 23 s (bands at 38 k-points) to 1.9 min (bands at 58 k-points) on 16 vCPUs, summing to 3.4 min.", "Together these used 2.1 vCPU-hours."]}}